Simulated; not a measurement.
{"formula": "CdMnH2Cl8", "space_group": "C2/m", "property": "orbital make-up of the electronic states", "method": {"name": "r²SCAN+U+rVV10 (U = 1.7 eV on Mn), with Löwdin's projections of the states", "program": "our DFT code", "known_error": "In our tests on eleven compounds of Cr to Ni, VASP's U, which acts on other orbitals than our DFT code's, gave the d states 1 to 9 points more of the valence edge, in one made the lowest empty state another band's, and moved the d states' centre up by up to 0.4 eV and the anion's p down by up to 0.6 in the five where those were compared, while another choice of orbitals often changes a share by 10 to 60% of itself."}, "notes": ["Our DFT code projects the states on free atoms' orbitals, made orthogonal by Löwdin's method, and our own script averages over energy, so counts and shares are approximate.", "A shell's centre is the mean energy of the middle 80% of its filled states, over all its element's atoms, and its marks are the means around their 10% and 90% points. Its count includes its share of the bonds, so a formally empty shell has one too.", "In our tests against measurement (in arXiv:1505.05245 and arXiv:2007.11150), r²SCAN put the d states of Zn and Cd 1.6 to 3.2 eV too high.", "Energies are from the valence-band top, and states are counted down to −12 eV, or −17 for Cd 4d and Cl 3p. A shell may have gaps between its marks, so its centre is a mean and needn't be a level. Weight in a distant band can pull a mark far out, and the centre too.", "The U lowers the filled states of the shell that it acts on and raises the empty ones, so these figures depend on its size.", "The shares of the highest filled and the lowest empty state are means over any states that are degenerate with them. Those within 0.3 eV can differ, since a flatter band nearby can outweigh that state.", "The rest of the states lies in shells that aren't named, such as most elements' outer s, or in no orbital, as between the atoms. Most metals' empty p shells aren't projected on, so their neighbours' counts and shares take in part of that weight.", "The remaining notes are on the crystal's structure and ground state.", "In our tests on five chlorides and bromides, the gap in r²SCAN with a U was up to 1.5 eV too narrow.", "r²SCAN+U+rVV10 can choose the wrong magnetic order, or give one to a crystal that really has none."], "caution": "The crystal's structure or ground state is in some doubt; see the notes after the results.", "values": {"filled_shells": {"Cd 4d": {"electrons_per_atom": 10.0, "centre_eV": -7.01, "lower_mark_eV": -7.1, "upper_mark_eV": -6.4}, "Mn 3d": {"electrons_per_atom": 5.0, "centre_eV": -4.02, "lower_mark_eV": -5.0, "upper_mark_eV": -2.0}, "H 1s": {"electrons_per_atom": 0.5, "centre_eV": -5.35, "lower_mark_eV": -5.5, "upper_mark_eV": -4.7}, "Cl 3p": {"electrons_per_atom": 5.4, "centre_eV": -1.96, "lower_mark_eV": -4.5, "upper_mark_eV": -0.4}}, "shares_within_0.3_eV_of_the_valence_band_top_percent": {"Cl 3p": 98, "Mn 3d": 1}, "shares_within_0.3_eV_of_the_conduction_band_bottom_percent": {"Cl 3p": 61, "Mn 3d": 36, "the rest": 2}, "shares_of_the_highest_filled_state_percent": {"Cl 3p": 98, "Mn 3d": 1}, "shares_of_the_lowest_empty_state_percent": {"Cl 3p": 60, "Mn 3d": 37, "the rest": 3}, "other_spins_edge_below_the_valence_band_top_eV": 0.03, "other_spins_edge_above_the_conduction_band_bottom_eV": 1.7, "top_and_bottom_have_opposite_spins": false}, "structure": {"cell": {"a": 9.789, "b": 7.458, "c": 7.168, "beta": 91.61}, "sites": [["Cd", "2a", 0, 0, 0], ["Mn", "2c", 0, 0, 0.5], ["H", "4i", 0.2653, 0, 0.7914], ["Cl", "4i", 0.2322, 0, 0.5164], ["Cl", "4i", 0.2768, 0, 0.979], ["Cl", "8j", 0.0038, 0.2225, 0.2769]], "relaxed_in": "r²SCAN+U+rVV10 (U = 1.7 eV on Mn)", "starting_structure": "a calculated one from the Alexandria database"}, "ground_state": {"method": "r²SCAN+U+rVV10", "program": "our DFT code", "energy_above_hull_meV_per_atom": 35, "magnetic_order": "ferromagnetic", "kind_of_order_is_decided_in_this_method": false}, "notes_on_the_results": {"notes": ["The remaining notes are on the crystal's structure and ground state.", "The crystal's relaxation moved far from the starting structure.", "The crystal's relaxation began in space group P-1 with 12 atoms in the primitive cell, and ended within 0.03 Å of the higher symmetry of space group C2/m.", "The magnetic order is undecided, since the lowest states are too close to rank with confidence.", "The gap depends on the order: in r²SCAN+U+rVV10 and on the same k-points, another state, with opposed spins and no net moment, has a gap that is 0.07 eV wider."]}, "run_times": {"this_property": ["Our DFT code, r²SCAN+U+rVV10 single point with density of states (12 atoms, 100 k-points, 800-point k-mesh for the density of states, spin-polarised): 1.8 min on 16 vCPUs (Intel Xeon)."]}}